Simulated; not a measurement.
{"formula": "BaPd2Ge", "space_group": "Cmcm", "property": "orbital make-up of the electronic states", "method": {"name": "r²SCAN, with Löwdin's projections of the states", "program": "our DFT code", "known_error": "In our tests on 61 crystals, our DFT code and VASP agreed within 0.05 eV on a centre and 1 point on a share nine times in ten, but another choice of orbitals often changes a share by 10 to 60% of itself, and typically moves a centre by 0.1 eV, or by 0.3 for an early metal's d and 0.7 for a metal's p."}, "notes": ["Our DFT code projects the states on free atoms' orbitals, made orthogonal by Löwdin's method, and our own script averages over energy, so counts and shares are approximate.", "A shell's centre is the mean energy of the middle 80% of its filled states, over all its element's atoms, and its marks are the means around their 10% and 90% points. Its count includes its share of the bonds, so a formally empty shell has one too.", "Energies are from the Fermi level, and states are counted down to −12 eV, or −17 for Ba 5p, Ge 4s and Ge 4p. A shell may have gaps between its marks, so its centre is a mean and needn't be a level. Weight in a distant band can pull a mark far out, and the centre too.", "Densities of states are of both spins, and are converged to about 5%, except beside narrow peaks and in dips. Those at the Fermi level are averaged over about 0.1 eV, so beside a steep edge they take in its tail.", "The rest of the states lies in shells that aren't named, such as most elements' outer s, or in no orbital, as between the atoms. Most metals' empty p shells aren't projected on, so their neighbours' counts and shares take in part of that weight.", "The empty d shell of Ba is projected on for the shares, and not for the counts.", "The d shell of Ba is wide enough to take in part of the neighbours' states, so its weight at the Fermi level can be too high.", "These states are calculated without spin–orbit coupling, which would split Ba 5p."], "structure": {"cell": {"a": 4.307, "b": 12.288, "c": 7.111}, "sites": [["Ba", "4c", 0, 0.07, 0.25], ["Pd", "8f", 0, 0.3143, 0.0581], ["Ge", "4c", 0, 0.7942, 0.25]], "relaxed_in": "r²SCAN", "starting_structure": "a calculated one from the Alexandria database"}, "values": {"filled_shells": {"Ba 5p": {"electrons_per_atom": 6.0, "centre_eV": -14.17, "lower_mark_eV": -14.5, "upper_mark_eV": -13.7}, "Pd 4d": {"electrons_per_atom": 9.4, "centre_eV": -3.25, "lower_mark_eV": -4.9, "upper_mark_eV": -2.0}, "Ge 4s": {"electrons_per_atom": 1.5, "centre_eV": -9.0, "lower_mark_eV": -9.9, "upper_mark_eV": -2.9}, "Ge 4p": {"electrons_per_atom": 3.2, "centre_eV": -3.22, "lower_mark_eV": -5.4, "upper_mark_eV": -0.6}}, "states_at_the_fermi_level_per_eV_per_atom": 0.41, "mean_states_per_eV_per_atom_in_ranges_from_the_fermi_level": {"−1.5 to 0 eV": 0.38, "−0.3 to 0 eV": 0.32, "0 to 0.3 eV": 0.52, "0 to 1.5 eV": 0.58}, "shares_at_the_fermi_level_percent": {"Ge 4p": 29, "Ba 5d": 28, "Pd 4d": 25, "Ge 4s": 3, "the rest": 15}, "states_at_the_fermi_level_per_eV_per_atom_of_its_element": {"Ba 5d": 0.45, "Pd 4d": 0.21, "Ge 4s": 0.057, "Ge 4p": 0.47}}, "ground_state": {"method": "r²SCAN", "program": "our DFT code", "energy_above_hull_meV_per_atom": 55, "magnetic_order": "none"}, "notes_on_the_results": {"notes": ["Within 1.5 eV of the Fermi level the density of states, per eV and atom and averaged over about 0.1 eV, is highest (0.67) at +1.10 eV. Within 1.5 eV of the Fermi level it is lowest (0.26) at −0.35 eV.", "The remaining notes are on the crystal's structure and ground state.", "Another structure of this formula, one from Alexandria in space group Pmmn, lies 32 meV per atom below the crystal."]}, "run_times": {"this_property": ["Our DFT code, r²SCAN single point with density of states, 2 runs (8 atoms, 405 k-points, 2,560-point k-mesh for the density of states): 47 to 50 s each on 16 vCPUs (Intel Xeon).", "Of these, the runs added for the analysis of the shells (methods run: r²SCAN) used 13 vCPU-minutes.", "Of these, the runs added for the analysis of the Fermi level (methods run: r²SCAN) used 13 vCPU-minutes.", "A calculation may also rest on runs that weren't added for it."]}}